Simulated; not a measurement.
{"formula": "Pd8Al2S", "space_group": "C2/m", "property": "Bader charges", "method": {"name": "r²SCAN, with Bader's analysis of the density", "program": "our DFT code", "known_error": "In our tests on over 100 crystals, our DFT code's and VASP's mean charges of an element differed by 0.01 e in the median, and by about 0.3 e at most, in perchlorates, where our DFT code's match a calculation with all the electrons."}, "notes": ["Sites are numbered by element in the order of the structure's list, and are given only where an element's atoms differ by 0.05 e or more.", "A Bader charge is not an oxidation state: in a salt it's usually smaller, and in an alloy it also counts how the atoms share the space.", "Our own script averages the atoms' charges, and gives any maximum of the density on a bond between two like atoms of a non-metal or metalloid to those atoms.", "Electrons between the atoms, as in an electride, count as an atom's unless the density has a maximum there."], "structure": {"cell": {"a": 14.928, "b": 4.163, "c": 5.5, "beta": 107.52}, "sites": [["Pd", "4i", 0.0989, 0, 0.4322], ["Pd", "4i", 0.1537, 0, 0.9545], ["Pd", "4i", 0.2911, 0, 0.7043], ["Pd", "4i", 0.4753, 0, 0.2302], ["Al", "4i", 0.3162, 0, 0.2858], ["S", "2a", 0, 0, 0]], "relaxed_in": "r²SCAN", "starting_structure": "a calculated one from the Alexandria database"}, "values": {"mean_charges_e": {"Pd": -0.44, "Al": 1.94, "S": -0.38}, "charges_of_unlike_sites_e": {"Pd1": -0.25, "Pd2": -0.62, "Pd3": -0.67, "Pd4": -0.21}, "mean_basin_volumes_Å3": {"Pd": 17.2, "Al": 5.9, "S": 13.6}}, "ground_state": {"method": "r²SCAN", "program": "our DFT code", "energy_above_hull_meV_per_atom": 32, "magnetic_order": "none"}, "run_times": {"this_property": ["Our DFT code, r²SCAN single point with Bader charges (11 atoms, 576 k-points): 19 s on 16 vCPUs (AMD EPYC)."]}}